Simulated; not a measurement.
{"series": "A free film of tetragonal (P4₂/nmc) HfO2 with (001) faces, 4 layers of cations thick, at its crystal's own lattice, with both faces ended alike", "what_changes": "the ending", "about": "These values are gathered from the members' own records, and the series may have further members that aren't given here. A pair of members is compared in the methods that have both. The methods disagree on it if two put it in opposite orders, each by more than any stated margin, and it's otherwise too close to tell if one is within that margin. Signs are counted likewise. A percentage is null where the mean size is within the margin. Agreement between methods doesn't show that they're right.", "quantities": [{"quantity": "the film's gap, in eV", "methods_and_checks": [{"for": ["bare"], "about": "Single points, in VASP unless another code is named, on r²SCAN+rVV10 structures that the learned potential PET-MAD searched, at 0 K with static nuclei. One-shot HSE06 is HSE06's energy and levels on r²SCAN+rVV10's orbitals, without self-consistency. The crystals' ionisation energies in HSE06, one-shot or self-consistent, against 9 from photoemission on oxides and GaN: 7% off on average (our mark is 10%), and 3 are too large in size; the changes between them are 71% off (mark 50%), and 24 of 27 go the right way. This missed our marks. A search with twice the effort, from another seed, found a lower form, by over 0.02 J/m², in 0 of 40 bare films that keep their phase. The largest gain was 0.00 J/m², or 0% of their mean surface energy. The records give the forms so found, but a film with no such start may have missed as much. One-shot gaps are wider than self-consistent ones by 10% in TiO2, 32% in CeO2, and within 5% of them in our other compounds that had both."}, {"for": ["2 × (H2O taken up) on each face"], "about": "Single points, in VASP unless another code is named, on r²SCAN+rVV10 structures that the learned potential PET-MAD searched, at 0 K with static nuclei. One-shot HSE06 is HSE06's energy and levels on r²SCAN+rVV10's orbitals, without self-consistency. The crystals' ionisation energies in HSE06, one-shot or self-consistent, against 9 from photoemission on oxides and GaN: 7% off on average (our mark is 10%), and 3 are too large in size; the changes between them are 71% off (mark 50%), and 24 of 27 go the right way. This missed our marks. A search with twice the effort, from another seed, found a lower form, by over 0.02 J/m², in 3 of 34 films with an ending or moved ions that keep their phase. The largest gain was 0.09 J/m², or 8% of their mean surface energy. The records give the forms so found, but a film with no such start may have missed as much. With hydrogen on the faces, the levels depend on which of several nearly tied arrangements is lowest. In 33 of our first 94 watered films with several forms, those within 0.1 eV of each other differed by over 0.5 eV in the vacuum's step, and by up to 1.9 eV, or 30% of an ionisation energy. One-shot gaps are wider than self-consistent ones by 10% in TiO2, 32% in CeO2, and within 5% of them in our other compounds that had both."}, {"for": ["2 × (O replaced by 2 F) on each face"], "about": "Single points, in VASP unless another code is named, on r²SCAN+rVV10 structures that the learned potential PET-MAD searched, at 0 K with static nuclei. One-shot HSE06 is HSE06's energy and levels on r²SCAN+rVV10's orbitals, without self-consistency. The crystals' ionisation energies in HSE06, one-shot or self-consistent, against 9 from photoemission on oxides and GaN: 7% off on average (our mark is 10%), and 3 are too large in size; the changes between them are 71% off (mark 50%), and 24 of 27 go the right way. This missed our marks. A search with twice the effort, from another seed, found a lower form, by over 0.02 J/m², in 3 of 34 films with an ending or moved ions that keep their phase. The largest gain was 0.09 J/m², or 8% of their mean surface energy. The records give the forms so found, but a film with no such start may have missed as much. One-shot gaps are wider than self-consistent ones by 10% in TiO2, 32% in CeO2, and within 5% of them in our other compounds that had both."}], "members": [{"member": "bare", "note": "A film that we count as having left this phase is 0.08 J/m² lower in r²SCAN+rVV10.", "r²SCAN+rVV10": 4.24, "one-shot HSE06": 5.51, "HSE06": 5.39}, {"member": "2 × (H2O taken up) on each face", "note": "It has left its phase, as it was cut, and its middle fits the monoclinic (P2₁/c) crystal. The bare film that its change counts from is only metastable, 0.08 J/m² over one that has left the phase, in r²SCAN+rVV10.", "r²SCAN+rVV10": 4.69, "one-shot HSE06": 5.9, "HSE06": 5.81}, {"member": "2 × (O replaced by 2 F) on each face", "note": "It has left its phase, as it was cut, and its middle fits the polar orthorhombic (Pca2₁) crystal. The bare film that its change counts from is only metastable, 0.08 J/m² over one that has left the phase, in r²SCAN+rVV10.", "r²SCAN+rVV10": 5.0, "one-shot HSE06": 6.29, "HSE06": 6.21}], "agreement": {"margin": 0.05, "all methods": {"on_each_member's_sign": {"agree": 3, "disagree": 0}, "on_each_pair's_order": {"agree": 3, "disagree": 0}}, "one-shot HSE06 against r²SCAN+rVV10": {"on_each_member's_sign": {"agree": 3, "disagree": 0}, "on_each_pair's_order": {"agree": 3, "disagree": 0}, "mean_difference": 1.26, "mean_absolute_difference_as_percent_of_the_mean_size": 27.1, "mean_absolute_difference_in_changes_between_members_as_percent_of_their_mean_size": 10.5}, "HSE06 against r²SCAN+rVV10": {"on_each_member's_sign": {"agree": 3, "disagree": 0}, "on_each_pair's_order": {"agree": 3, "disagree": 0}, "mean_difference": 1.16, "mean_absolute_difference_as_percent_of_the_mean_size": 25.0, "mean_absolute_difference_in_changes_between_members_as_percent_of_their_mean_size": 11.8}}}]}